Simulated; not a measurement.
{"material": "rock-salt SrO with 2 Be for Sr in 16 formula units, with its cations in a quasi-random order, stress-free", "wanted": "its energy against competing phases", "series": ["rock-salt MO with 2 Be for M in 16 formula units, with its cations in a quasi-random order, stress-free: M changes", "rock-salt SrO with n times 1 Be for Sr, with its cations in a quasi-random order, stress-free: the share changes", "rock-salt SrO with 2 M for Sr in 16 formula units, with its cations in a quasi-random order, stress-free: M changes"], "method": "Plane-wave PAW DFT in VASP 6.6.1 (a patched build, r10), at 0 K and without spin, in a neutral periodic cell, Sr₁₄Be₂O₁₆. It has a cutoff of 600 eV, mostly the GW potentials, a correction for Pulay stress, and 16 k-points, moved a quarter of a step off Γ. Its cations' order is the one in that cell whose pair correlations are nearest to a random alloy's. The learned potential PET-MAD searched for distortions from 198 shaken starts, and PBEsol relaxed its lowest 3 minima and went on from the lowest. As each Be can leave its site in many ways, the stress-free cell at first had three searches, of which a later one replaced the first only if PBEsol put it 3 meV per formula unit lower. Each functional relaxed the atoms and the lattice itself, and went on downhill wherever a vibration at Γ was unstable, alone or with a strain, whose stiffness was taken from the learned potential. So only distortions with this cell's period were tried. PBEsol then relaxed the cell again from the lowest minimum of at least eight more searches, each four times as long as the first and from another seed. None ended in another form of this phase that was clearly lower. Lower forms may remain. Each other phase has its own search and relaxations, in a cell and on a k-mesh of its own. The wurtzite cell had no test of its vibrations in DFT. HSE06's energies are for the r²SCAN+rVV10 structures, as PBEsol's on a fine k-mesh plus the hybrid's change from it on a coarse one.", "definitions": "A formula unit is that of the undoped host, SrO, with its share of any added or missing atoms. Energies have no zero-point or thermal part, and no surfaces. A cell's framework is the bonds of the cations on Sr's sites, up to 1.3 times each one's mean length. The cell counts as its phase while it keeps most of the ideal framework's bonds, gains few others, and keeps roughly its shape, so it may be tilted, distorted, or rebuilt around a dopant. Coordinations are Hoppe's effective ones. Wurtzite includes its flattened form, in which each atom has five bonds. Other compounds of these elements, which weren't tried, may lie lower.", "known_errors": ["Against measurements, where the first method is judged by marks that were set beforehand.", "Whether (Be,Mg)O films grow as rock salt or as wurtzite, in r²SCAN+rVV10, PBEsol, the LDA and HSE06: it's right in 2, 2, 2 and 2 of 2 (mark 100%). That passes.", "No energy of splitting has a check against measurements.", "In four cases, finer k-meshes moved these energies by up to 1.5 meV per formula unit (6% of that difference), and HSE06's by up to 4 meV (1% of that one).", "A doped cell is one arrangement, and not an average over them. So the arrangement, and the cell's shape, can decide the sign of a change, and of a trend with the share.", "The learned potential slightly favours polar forms. Of the first 135 cells that were searched again from another seed, two ended lower, by 1 and 4 meV per formula unit. "], "doubts": ["Some of these results are doubtful; see the notes after them."], "a_formula_unit_could_split_into": {"rock-salt SrO": 0.875, "wurtzite BeO": 0.125}, "the wurtzite phase's energy over the rock-salt one's, in meV per formula unit": {"PBEsol": 110.0, "methods_agree_on_the_sign": "only one method"}, "its energy over the compounds into which it could split, in meV per formula unit": {"r²SCAN+rVV10": 213.0, "PBEsol": 193.5, "LDA": 208.6, "HSE06": 193.0, "methods_agree_on_the_sign": "yes"}, "changes": {"from": "rock-salt SrO, stress-free", "the wurtzite phase's energy over the rock-salt one's, in meV per formula unit": {"PBEsol": -37.6, "methods_agree_on_the_sign": "only one method"}}, "each_phase_in_r²SCAN+rVV10": {"rock-salt": {"space_group": "P-1", "a_b_c_A": [5.092, 5.086, 5.107], "volume_per_formula_unit_A3": 32.99, "mean_bond_A_and_coordination": {"Be": [1.6, 3.0], "Sr": [2.54, 5.6]}, "framework's_bonds": {"ideal": 96, "lost": 6, "new": 0}, "largest_shift_from_an_ideal_site_A": 1.3, "HSE06_gap_eV": 5.12}, "wurtzite": {"no_value": {"r²SCAN+rVV10": "In r²SCAN+rVV10 it relaxed into another structure. Its framework lost 3 of its 64 bonds and gained 29, and its cell stretched 76% more one way than another.", "LDA": "In the LDA it relaxed into another structure. Its framework lost 3 of its 64 bonds and gained 29, and its cell stretched 76% more one way than another.", "HSE06": "In r²SCAN+rVV10 it relaxed into another structure. Its framework lost 3 of its 64 bonds and gained 29, and its cell stretched 76% more one way than another."}}, "rock-salt SrO": {"space_group": "Fm-3m", "a_b_c_A": [5.142, 5.142, 5.142], "volume_per_formula_unit_A3": 33.99, "mean_bond_A_and_coordination": {"Sr": [2.571, 6.0]}, "framework's_bonds": {"ideal": 48, "lost": 0, "new": 0}, "largest_shift_from_an_ideal_site_A": 0.0, "HSE06_gap_eV": 4.81}, "wurtzite BeO": {"space_group": "P6_3mc", "a_b_c_A": [2.691, 2.691, 4.37], "volume_per_formula_unit_A3": 13.7, "mean_bond_A_and_coordination": {"Be": [1.645, 4.0]}, "framework's_bonds": {"ideal": 16, "lost": 0, "new": 0}, "largest_shift_from_an_ideal_site_A": 0.03, "HSE06_gap_eV": 9.6}}, "notes_on_the_results": {"doubts": ["From some starts the learned potential relaxed the wurtzite cell into another structure, which it put about 81 meV per formula unit lower, so that cell is probably only metastable."]}, "run_times": ["a search with the learned potential PET-MAD, 5 runs (8 to 32 atoms): 34 to 168 s each on 16 vCPUs (AMD EPYC, Intel Xeon).", "a search with the learned potential PET-MAD, 17 runs (32 atoms): 127 to 256 s each on 32 vCPUs (AMD EPYC, Intel Xeon).", "PBEsol relaxation in VASP, 8 runs (32 atoms): 128 to 736 s each on 32 vCPUs (AMD EPYC, Intel Xeon).", "PBEsol forces on displaced atoms in VASP, 8 runs (32 atoms): 1,459 to 2,298 s each on 32 vCPUs (AMD EPYC).", "r²SCAN+rVV10 relaxation in VASP, 8 runs (32 atoms): 664 to 1,357 s each on 32 vCPUs (AMD EPYC, Intel Xeon).", "PBEsol permittivity and Born charges by perturbation theory in VASP, 2 runs (32 atoms): 1,388 to 1,526 s each on 32 vCPUs (AMD EPYC, Intel Xeon).", "r²SCAN+rVV10 forces on displaced atoms in VASP, 6 runs (32 atoms): 637 to 1,310 s each on 32 vCPUs (AMD EPYC, Intel Xeon).", "r²SCAN+rVV10 relaxation under constant forces in VASP (32 atoms): 1,163 s on 32 vCPUs (AMD EPYC).", "PBEsol relaxation under constant forces in VASP (32 atoms): 385 s on 32 vCPUs (AMD EPYC).", "LDA relaxation in VASP, 3 runs (32 atoms): 559 to 1,228 s each on 32 vCPUs (AMD EPYC, Intel Xeon).", "LDA forces on displaced atoms in VASP, 3 runs (32 atoms): 470 to 722 s each on 32 vCPUs (AMD EPYC, Intel Xeon).", "LDA permittivity and Born charges by perturbation theory in VASP (32 atoms): 1,398 s on 32 vCPUs (AMD EPYC).", "LDA relaxation under constant forces in VASP (32 atoms): 364 s on 32 vCPUs (AMD EPYC).", "r²SCAN+rVV10 levels on a fine mesh in VASP (32 atoms): 742 s on 32 vCPUs (AMD EPYC).", "PBEsol levels on a fine mesh in VASP, 2 runs (32 atoms): 340 to 646 s each on 32 vCPUs (AMD EPYC, Intel Xeon).", "LDA levels on a fine mesh in VASP (32 atoms): 441 s on 32 vCPUs (AMD EPYC).", "HSE06 single point in VASP, 3 runs (8 to 32 atoms): 30 to 2,907 s each on 32 vCPUs (AMD EPYC).", "dielectric-dependent hybrid single point in VASP (32 atoms): 3,002 s on 32 vCPUs (Intel Xeon).", "a relaxation with the learned potential PET-MAD (32 atoms): 49 s on 8 vCPUs (Intel Xeon).", "PBEsol relaxation in VASP, 4 runs (8 to 16 atoms): 9 to 211 s each on 16 vCPUs (AMD EPYC).", "PBEsol forces on displaced atoms in VASP (16 atoms): 356 s on 16 vCPUs (AMD EPYC).", "r²SCAN+rVV10 relaxation in VASP, 2 runs (8 to 16 atoms): 57 to 925 s each on 16 vCPUs (AMD EPYC, Intel Xeon).", "PBEsol permittivity and Born charges by perturbation theory in VASP (16 atoms): 752 s on 16 vCPUs (AMD EPYC).", "r²SCAN+rVV10 forces on displaced atoms in VASP (16 atoms): 888 s on 16 vCPUs (AMD EPYC).", "LDA relaxation in VASP, 2 runs (8 to 16 atoms): 5 to 299 s each on 16 vCPUs (AMD EPYC, Intel Xeon).", "LDA forces on displaced atoms in VASP (16 atoms): 158 s on 16 vCPUs (Intel Xeon).", "PBEsol levels on a fine mesh in VASP, 2 runs (8 to 16 atoms): 25 to 141 s each on 16 vCPUs (AMD EPYC, Intel Xeon)."]}